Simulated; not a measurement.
{"formula": "HgCd3Te4", "space_group": "I-42m", "property": "point defect", "of": {"defect": "Cd on Hg's site"}, "method": {"name": "r²SCAN+rVV10 supercell at one k-point, searched from several starting structures in PBEsol, corrected for its size, and set against HSE06's band edges", "program": "VASP 6.6.1, with our DFT code for the band edges and the permittivity, and pydefect 0.10.1 for the correction", "known_error": "This sort of defect wasn't checked systematically, but donors' levels deeper than 0.1 eV were 0.4 eV from measured ones on average, and anion vacancies' 0.6 eV; formation energies were 0.5 eV off for Schottky and Frenkel pairs, nearly all in halides, and a like calculation of neutral oxygen vacancies was 0.8 eV off."}, "notes": ["Charges from +2 to −2 were calculated, in a supercell of 48 atoms whose images lie 12.2 Å apart. There, at one mean-value k-point, away from Γ, VASP relaxed 14 defect structures with PBEsol, and then, with r²SCAN+rVV10, the best at each charge that the defect held. A relaxation stops, often at its first step in the second functional, once it is predicted to gain under 4 meV more in the first or 8 meV in the second, and that gain is counted. One that runs out of steps may have up to 50 meV left. The size correction (after Kumagai and Oba) uses a static permittivity of 12.9.", "An electron that might trap itself beside it wasn't sought. Only the nearest neighbours are listed, so longer bonds may be left out.", "The remaining notes are on the crystal's structure and ground state.", "Without spin–orbit coupling, a narrow gap in r²SCAN+rVV10 of a compound of Sb, Te, Hg or Tl can be too wide as well as too narrow.", "With spin–orbit coupling a gap in r²SCAN+rVV10 is usually too narrow, so it needn't be nearer the real one than the gap without."], "caution": "Some of these results are doubtful; see the notes after them.", "values": {"host_band_gap_eV": 1.15, "stable_charges": [0], "transition_levels": [], "formation_energy_with_fermi_level_at_valence_band_top_eV": {"0": -0.02}, "formation_energy_with_fermi_level_in_mid_gap_eV": -0.02, "growth_for_these_energies": {"favours_the_defect": "most", "chemical_potentials_from_elements_at_0_K_eV": {"Cd": -1.03, "Hg": -0.32}, "in_equilibrium_with": ["solid CdTe from the Materials Project"]}}, "structure": {"cell": {"a": 6.518, "c": 13.042}, "sites": [["Hg", "2a", 0, 0, 0], ["Cd", "2b", 0, 0, 0.5], ["Cd", "4d", 0, 0.5, 0.25], ["Te", "8i", 0.2494, 0.2494, 0.3747]], "relaxed_in": "r²SCAN+rVV10", "starting_structure": "a calculated one from the Alexandria database"}, "ground_state": {"method": "r²SCAN+rVV10", "program": "our DFT code", "energy_above_hull_meV_per_atom": 3, "magnetic_order": "none"}, "notes_on_the_results": {"notes": ["Aligned by the mean electrostatic potential, HSE06's valence-band top lies 0.21 eV below r²SCAN+rVV10's, and its conduction-band bottom 0.20 eV above r²SCAN+rVV10's, whose gap is 0.73 eV with the supercell's settings. These values leave out spin–orbit coupling, which narrows the ground state's gap by 0.25 eV. Unless it is said below, a deep level stays put while those edges move, so its depth changes by that edge's shift.", "The defect is neutral at every Fermi level, with no level in the gap.", "At a charge of 0, it has 4 Te at 2.82 Å, where Hg had 4 Te at 2.83 Å.", "These energies put the crystal 3 meV per atom above its competing phases of other formulas, which is within the functional's error, so it is taken as level with them, which narrows the chemical potentials' range or fixes them.", "With the Fermi level at the valence-band top, the formation energy is 1.32 eV at a charge of +2. By these runs that charge is never stable, and in a larger cell the defect may not keep it.", "When neutral it costs about nothing, so it mixes freely with the host.", "Another form of this crystal is 1 meV per atom lower, so this one may be unstable to a distortion that this supercell can't hold."]}, "run_times": {"this_property": ["Our DFT code, r²SCAN single point, 2 runs (8 atoms): 5 s (32 k-points) and 15 s (147 k-points) on 4 vCPUs (Intel Xeon 6975P-C).", "Our DFT code, r²SCAN single point with band energies, 3 runs (8 atoms, 75 k-points): from 7 s (bands at 4 k-points) to 22 s (bands at 61 k-points) on 4 vCPUs (AMD EPYC), summing to 49 s.", "Our DFT code, HSE06 single point (8 atoms, 75 k-points): 80 s on 16 vCPUs (Intel Xeon).", "Our DFT code, r²SCAN DFPT Γ-point phonons, permittivity and Born charges with their ground state (8 atoms, 147 k-points, further k-points of its own for the field's response): 69 s on 16 vCPUs (AMD EPYC).", "pydefect, finite-size charge corrections, 13 runs: 2 to 3 s each on 4 vCPUs, summing to 32 s.", "Its runs, timed or not, include those on the perfect crystal, and any on an element, but not those behind its hull of competing phases."]}}